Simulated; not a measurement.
{"formula": "Zr6FeSb2", "space_group": "P-62m", "property": "magnetic moments under pressure", "method": {"name": "r²SCAN, from cells of slightly less and more volume with the shape and atoms relaxed, at 0 K", "program": "dft", "known_error": "In our tests of r²SCAN on three strongly magnetic metals, the net moment's fall with pressure was within 12% of the measured one in two of them, but three times too small in YFe₂, and in 29 crystals whose d ln m/d ln V was 1 or more, another meta-GGA found no magnetic order in half, and typically differed by a factor of two in the rest."}, "notes": ["The values leave out spin–orbit coupling.", "The remaining notes are on the crystal's structure and ground state.", "r²SCAN can give a metal moments that are too large, or that the real one lacks, and can choose the wrong order."], "caution": "Some of these results are doubtful; see the notes after them.", "structure": {"cell": {"a": 7.773, "c": 3.699}, "sites": [["Zr", "3f", 0.4039, 0, 0], ["Zr", "3g", 0.7605, 0, 0.5], ["Fe", "1a", 0, 0, 0], ["Sb", "2d", "1/3", "2/3", 0.5]], "relaxed_in": "r²SCAN", "starting_structure": "a calculated one from the Materials Project"}, "values": {"log_moment_slope_with_log_volume": 2.32, "hydrostatic_bulk_modulus_GPa": 111}, "ground_state": {"method": "r²SCAN", "program": "dft", "energy_above_hull_meV_per_atom": 0, "magnetic_order": "antiferromagnetic"}, "notes_on_the_results": {"notes": ["With 2% less and more volume (steps of 0.02 in ln V), and the shape and atoms relaxed, in the same magnetic order, the pressure changes by +2.32 and −2.14 GPa, which is a bulk modulus of 111 GPa. Each 1% of volume changes a by 0.25% and c by 0.50%.", "The integral of the spin density's size, which is 0.33 μB per atom, changes by −4.73% when squeezed and by +4.55% when stretched, so d ln m/d ln V is 2.32.", "Its elastic constants didn't settle whether the structure is mechanically stable, and these results are for it with its symmetry kept."]}, "run_times": {"this_property": ["r²SCAN relaxation in a fixed cell, 8 runs (18 atoms, 240 k-points, spin-polarised): from 66 s (1 step) to 1.9 min (4 steps) on 16 vCPUs (AMD EPYC), summing to 12 min."]}}